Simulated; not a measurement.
{"material": "amorphous Hf₀.₅Mg₀.₅O₀.₉₁N₀.₃₉ on 4H-SiC", "family": "amorphous insulators on GaN and silicon carbide", "design": {"channel": "4H-SiC", "host": "Hf", "guest": "Mg", "share": 0.5, "nitrogen": 0.3}, "what": "one periodic stack of partly crystallised Hf₀.₅Mg₀.₅O₀.₉₁N₀.₃₉ and 4H-SiC(0001), with two interfaces", "formula": "Hf24Mg24C120H24N22O51Si120", "method": "Quenched from the melt with the learned potential PET-MAD, and partly relaxed in r²SCAN with the channel's inner planes held. The barriers use this stack's line-up, HSE06 edges for the channel, and dielectric-dependent PBE0 edges for the vibrating glass. The channel is two mirrored halves, whose backs are capped with hydrogen and face each other across a gap.", "check_against_measurements": {"summary": "Barriers for holes were compared with 18 photoemission values from three groups, mostly of simple oxides on GaN. A change of insulator within one group's values was 0.63 eV off, against 1.03 eV for predicting no change, but among the metal oxides alone it was hardly better than predicting no change. Barriers for electrons failed the same check (1.6 eV off, no better than no change), and oxynitrides, the interface's own dipole and the other properties are unchecked.", "properties": {"barrier for holes": {"bar": "missed, with an error in a change of 0.63 eV, where 0.5 was allowed and predicting no change gives 1.03", "least_change_taken_as_resolved": "0.65 eV"}}, "failed": {"barrier for electrons": "an error in a change of 1.63 eV, against a bar of 0.50 and 1.60 for predicting no change"}}, "known_limit": "Against 12 measured cases on GaN and SiC, ten of this method's conduction edges were within about 0.8 eV, as often high as low. MgO's was about 3 eV too low, and that of an oxide of Al and Ti 1.5 eV too high. So a change in the barrier for electrons between insulators was no better than predicting none.", "caveats": ["By our own rule, a cell is partly crystallised if its cations' strongest Bragg peak is over half a perfect crystal's. Glassy ones have 0.15 to 0.4 of it, and some lie between.", "The hybrid's gaps of these glasses can miss those of real films by about 2 eV either way. Silica's is 9.9 eV against a measured 8.9 (Afanas'ev and Stesmans, 2000), and MgO's barriers on GaN are 2.3 eV for holes and 0.1 for electrons, against a measured 1.2 and 2.8 (Supardan and colleagues, 2019)."], "why_null": "On GaN, this method put the conduction edge about 3 eV too low for MgO, and 1.5 eV too high for an oxide of Al and Ti, so it gives no barrier for electrons for insulators like those.", "against_photoemission": "This very pair wasn't compared. In the check's Al₂Hf₂O₇ on 4H-SiC, the insulator's conduction edge over the channel's valence edge is 0.24 eV below one group's measured value, and the barrier for holes is 1.01 eV above one group's measured value. In the check's HfO₂ on 4H-SiC, the insulator's conduction edge over the channel's valence edge is 0.23 eV above one group's measured value, and the barrier for holes is 0.57 eV above one group's measured value. Nitrogen moves the valence edge, and this design may miss by another amount.", "quench_ps": 13.8, "partly_crystallised": true, "strongest_bragg_peak_of_the_cations": 0.543, "barriers_ev": {"electrons": null, "holes": 1.365}, "r2scan_gap_at_one_k_point_ev": 1.07, "largest_force_left_ev_angstrom": 0.049, "structure_from_learned_potential": {"lattice_angstrom": [[9.228, 5.328, 0.0], [-9.228, 5.328, 0.0], [0.0, 0.0, 46.305]], "sites_fractional": [["Si", 0.9968, 0.5025, 0.5923], ["Si", 0.1661, 0.8366, 0.5921], ["Si", 0.9979, 0.0025, 0.5916], ["Si", 0.1625, 0.3341, 0.5914], ["Si", 0.3316, 0.6672, 0.5918], ["Si", 0.3321, 0.1692, 0.5912], ["Si", 0.4965, 0.4979, 0.5933], ["Si", 0.6613, 0.8297, 0.5922], ["Si", 0.4967, 0.9987, 0.5927], ["Si", 0.6629, 0.3328, 0.5915], ["Si", 0.83, 0.666, 0.5912], ["Si", 0.8274, 0.166, 0.5915], ["C", 0.166, 0.6694, 0.5788], ["C", 0.332, 0.0009, 0.5785], ["C", 0.1643, 0.1683, 0.5781], ["C", 0.3303, 0.5002, 0.5789], ["C", 0.497, 0.8326, 0.5784], ["C", 0.4979, 0.3336, 0.5781], ["C", 0.6641, 0.6655, 0.5783], ["C", 0.8295, 0.9998, 0.5787], ["C", 0.6626, 0.1653, 0.5785], ["C", 0.8304, 0.5005, 0.578], ["C", 0.9983, 0.8343, 0.5788], ["C", 0.9952, 0.333, 0.5785], ["Si", 0.1668, 0.6674, 0.5377], ["Si", 0.3333, 0.9999, 0.5376], ["Si", 0.1662, 0.1671, 0.5373], ["Si", 0.3329, 0.5002, 0.5377], ["Si", 0.4994, 0.8331, 0.5376], ["Si", 0.4999, 0.3337, 0.5375], ["Si", 0.6661, 0.6662, 0.5376], ["Si", 0.8325, 1.0, 0.5376], ["Si", 0.6658, 0.1662, 0.5375], ["Si", 0.8327, 0.5001, 0.5374], ["Si", 0.9998, 0.8334, 0.5375], ["Si", 0.9989, 0.3332, 0.5375], ["C", 0.1667, 0.5, 0.524], ["C", 0.3333, 0.8333, 0.524], ["C", 0.1667, 1.0, 0.524], ["C", 0.3333, 0.3333, 0.524], ["C", 0.5, 0.6667, 0.524], ["C", 0.5, 0.1667, 0.524], ["C", 0.6667, 0.5, 0.524], ["C", 0.8333, 0.8333, 0.524], ["C", 0.6667, 1.0, 0.524], ["C", 0.8333, 0.3333, 0.524], ["C", 0.0, 0.6667, 0.524], ["C", 0.0, 0.1667, 0.524], ["Si", 0.1667, 0.5, 0.4831], ["Si", 0.3333, 0.8333, 0.4831], ["Si", 0.1667, 1.0, 0.4831], ["Si", 0.3333, 0.3333, 0.4831], ["Si", 0.5, 0.6667, 0.4831], ["Si", 0.5, 0.1667, 0.4831], ["Si", 0.6667, 0.5, 0.4831], ["Si", 0.8333, 0.8333, 0.4831], ["Si", 0.6667, 1.0, 0.4831], ["Si", 0.8333, 0.3333, 0.4831], ["Si", 0.0, 0.6667, 0.4831], ["Si", 0.0, 0.1667, 0.4831], ["C", 0.1667, 0.6667, 0.4695], ["C", 0.3333, 0.0, 0.4695], ["C", 0.1667, 0.1667, 0.4695], ["C", 0.3333, 0.5, 0.4695], ["C", 0.5, 0.8333, 0.4695], ["C", 0.5, 0.3333, 0.4695], ["C", 0.6667, 0.6667, 0.4695], ["C", 0.8333, 0.0, 0.4695], ["C", 0.6667, 0.1667, 0.4695], ["C", 0.8333, 0.5, 0.4695], ["C", 0.0, 0.8333, 0.4695], ["C", 0.0, 0.3333, 0.4695], ["Si", 0.1667, 0.6667, 0.4287], ["Si", 0.3333, 0.0, 0.4287], ["Si", 0.1667, 0.1667, 0.4287], ["Si", 0.3333, 0.5, 0.4287], ["Si", 0.5, 0.8333, 0.4287], ["Si", 0.5, 0.3333, 0.4287], ["Si", 0.6667, 0.6667, 0.4287], ["Si", 0.8333, 0.0, 0.4287], ["Si", 0.6667, 0.1667, 0.4287], ["Si", 0.8333, 0.5, 0.4287], ["Si", 0.0, 0.8333, 0.4287], ["Si", 0.0, 0.3333, 0.4287], ["C", 1.0, 0.5, 0.4152], ["C", 0.1667, 0.8333, 0.4152], ["C", 0.0, 0.0, 0.4152], ["C", 0.1667, 0.3333, 0.4152], ["C", 0.3333, 0.6667, 0.4152], ["C", 0.3333, 0.1667, 0.4152], ["C", 0.5, 0.5, 0.4152], ["C", 0.6667, 0.8333, 0.4152], ["C", 0.5, 1.0, 0.4152], ["C", 0.6667, 0.3333, 0.4152], ["C", 0.8333, 0.6667, 0.4152], ["C", 0.8333, 0.1667, 0.4152], ["Si", 1.0, 0.5, 0.3743], ["Si", 0.1667, 0.8333, 0.3743], ["Si", 0.0, 0.0, 0.3743], ["Si", 0.1667, 0.3333, 0.3743], ["Si", 0.3333, 0.6667, 0.3743], ["Si", 0.3333, 0.1667, 0.3743], ["Si", 0.5, 0.5, 0.3743], ["Si", 0.6667, 0.8333, 0.3743], ["Si", 0.5, 1.0, 0.3743], ["Si", 0.6667, 0.3333, 0.3743], ["Si", 0.8333, 0.6667, 0.3743], ["Si", 0.8333, 0.1667, 0.3743], ["C", 0.1667, 0.6667, 0.3607], ["C", 0.3333, 0.0, 0.3607], ["C", 0.1667, 0.1667, 0.3607], ["C", 0.3333, 0.5, 0.3607], ["C", 0.5, 0.8333, 0.3607], ["C", 0.5, 0.3333, 0.3607], ["C", 0.6667, 0.6667, 0.3607], ["C", 0.8333, 0.0, 0.3607], ["C", 0.6667, 0.1667, 0.3607], ["C", 0.8333, 0.5, 0.3607], ["C", 0.0, 0.8333, 0.3607], ["C", 0.0, 0.3333, 0.3607], ["H", 0.1667, 0.6667, 0.3376], ["H", 0.3333, 0.0, 0.3376], ["H", 0.1667, 0.1667, 0.3376], ["H", 0.3333, 0.5, 0.3376], ["H", 0.5, 0.8333, 0.3376], ["H", 0.5, 0.3333, 0.3376], ["H", 0.6667, 0.6667, 0.3376], ["H", 0.8333, 0.0, 0.3376], ["H", 0.6667, 0.1667, 0.3376], ["H", 0.8333, 0.5, 0.3376], ["H", 0.0, 0.8333, 0.3376], ["H", 0.0, 0.3333, 0.3376], ["Si", 0.0029, 0.5057, 0.0006], ["Si", 0.171, 0.836, 0.0001], ["Si", 0.0012, 0.0007, 0.9982], ["Si", 0.1661, 0.3348, 0.9987], ["Si", 0.336, 0.6683, 0.9997], ["Si", 0.3364, 0.1717, 0.0017], ["Si", 0.4979, 0.499, 0.9983], ["Si", 0.666, 0.8342, 0.9975], ["Si", 0.5047, 0.0055, 0.9983], ["Si", 0.6688, 0.3364, 0.9996], ["Si", 0.8321, 0.668, 0.9994], ["Si", 0.8335, 0.1712, 0.0003], ["C", 0.1691, 0.6695, 0.0141], ["C", 0.3367, 0.003, 0.0134], ["C", 0.1663, 0.168, 0.0132], ["C", 0.3318, 0.4999, 0.0136], ["C", 0.5016, 0.8371, 0.0127], ["C", 0.5031, 0.3352, 0.0142], ["C", 0.667, 0.6689, 0.0129], ["C", 0.8349, 0.0031, 0.0125], ["C", 0.6683, 0.1699, 0.0137], ["C", 0.8348, 0.5031, 0.0135], ["C", 0.001, 0.8345, 0.013], ["C", 0.0004, 0.3364, 0.0135], ["Si", 0.1671, 0.667, 0.0544], ["Si", 0.3342, 0.0007, 0.0543], ["Si", 0.1667, 0.167, 0.0541], ["Si", 0.333, 0.5, 0.0539], ["Si", 0.5006, 0.834, 0.0536], ["Si", 0.5004, 0.3335, 0.0544], ["Si", 0.6665, 0.6672, 0.0536], ["Si", 0.8334, 0.0002, 0.0536], ["Si", 0.6667, 0.1668, 0.0542], ["Si", 0.8334, 0.5007, 0.0542], ["Si", 0.9997, 0.8334, 0.0539], ["Si", 0.0002, 0.3338, 0.0542], ["C", 0.1667, 0.5, 0.0679], ["C", 0.3333, 0.8333, 0.0679], ["C", 0.1667, 1.0, 0.0679], ["C", 0.3333, 0.3333, 0.0679], ["C", 0.5, 0.6667, 0.0679], ["C", 0.5, 0.1667, 0.0679], ["C", 0.6667, 0.5, 0.0679], ["C", 0.8333, 0.8333, 0.0679], ["C", 0.6667, 1.0, 0.0679], ["C", 0.8333, 0.3333, 0.0679], ["C", 0.0, 0.6667, 0.0679], ["C", 0.0, 0.1667, 0.0679], ["Si", 0.1667, 0.5, 0.1088], ["Si", 0.3333, 0.8333, 0.1088], ["Si", 0.1667, 1.0, 0.1088], ["Si", 0.3333, 0.3333, 0.1088], ["Si", 0.5, 0.6667, 0.1088], ["Si", 0.5, 0.1667, 0.1088], ["Si", 0.6667, 0.5, 0.1088], ["Si", 0.8333, 0.8333, 0.1088], ["Si", 0.6667, 1.0, 0.1088], ["Si", 0.8333, 0.3333, 0.1088], ["Si", 0.0, 0.6667, 0.1088], ["Si", 0.0, 0.1667, 0.1088], ["C", 0.1667, 0.6667, 0.1224], ["C", 0.3333, 0.0, 0.1224], ["C", 0.1667, 0.1667, 0.1224], ["C", 0.3333, 0.5, 0.1224], ["C", 0.5, 0.8333, 0.1224], ["C", 0.5, 0.3333, 0.1224], ["C", 0.6667, 0.6667, 0.1224], ["C", 0.8333, 0.0, 0.1224], ["C", 0.6667, 0.1667, 0.1224], ["C", 0.8333, 0.5, 0.1224], ["C", 0.0, 0.8333, 0.1224], ["C", 0.0, 0.3333, 0.1224], ["Si", 0.1667, 0.6667, 0.1631], ["Si", 0.3333, 0.0, 0.1631], ["Si", 0.1667, 0.1667, 0.1631], ["Si", 0.3333, 0.5, 0.1631], ["Si", 0.5, 0.8333, 0.1631], ["Si", 0.5, 0.3333, 0.1631], ["Si", 0.6667, 0.6667, 0.1631], ["Si", 0.8333, 0.0, 0.1631], ["Si", 0.6667, 0.1667, 0.1631], ["Si", 0.8333, 0.5, 0.1631], ["Si", 0.0, 0.8333, 0.1631], ["Si", 0.0, 0.3333, 0.1631], ["C", 1.0, 0.5, 0.1766], ["C", 0.1667, 0.8333, 0.1766], ["C", 0.0, 0.0, 0.1766], ["C", 0.1667, 0.3333, 0.1766], ["C", 0.3333, 0.6667, 0.1766], ["C", 0.3333, 0.1667, 0.1766], ["C", 0.5, 0.5, 0.1766], ["C", 0.6667, 0.8333, 0.1766], ["C", 0.5, 1.0, 0.1766], ["C", 0.6667, 0.3333, 0.1766], ["C", 0.8333, 0.6667, 0.1766], ["C", 0.8333, 0.1667, 0.1766], ["Si", 1.0, 0.5, 0.2175], ["Si", 0.1667, 0.8333, 0.2175], ["Si", 0.0, 0.0, 0.2175], ["Si", 0.1667, 0.3333, 0.2175], ["Si", 0.3333, 0.6667, 0.2175], ["Si", 0.3333, 0.1667, 0.2175], ["Si", 0.5, 0.5, 0.2175], ["Si", 0.6667, 0.8333, 0.2175], ["Si", 0.5, 1.0, 0.2175], ["Si", 0.6667, 0.3333, 0.2175], ["Si", 0.8333, 0.6667, 0.2175], ["Si", 0.8333, 0.1667, 0.2175], ["C", 0.1667, 0.6667, 0.2311], ["C", 0.3333, 0.0, 0.2311], ["C", 0.1667, 0.1667, 0.2311], ["C", 0.3333, 0.5, 0.2311], ["C", 0.5, 0.8333, 0.2311], ["C", 0.5, 0.3333, 0.2311], ["C", 0.6667, 0.6667, 0.2311], ["C", 0.8333, 0.0, 0.2311], ["C", 0.6667, 0.1667, 0.2311], ["C", 0.8333, 0.5, 0.2311], ["C", 0.0, 0.8333, 0.2311], ["C", 0.0, 0.3333, 0.2311], ["H", 0.1667, 0.6667, 0.2542], ["H", 0.3333, 0.0, 0.2542], ["H", 0.1667, 0.1667, 0.2542], ["H", 0.3333, 0.5, 0.2542], ["H", 0.5, 0.8333, 0.2542], ["H", 0.5, 0.3333, 0.2542], ["H", 0.6667, 0.6667, 0.2542], ["H", 0.8333, 0.0, 0.2542], ["H", 0.6667, 0.1667, 0.2542], ["H", 0.8333, 0.5, 0.2542], ["H", 0.0, 0.8333, 0.2542], ["H", 0.0, 0.3333, 0.2542], ["Mg", 0.9359, 0.2487, 0.8781], ["Hf", 0.9743, 0.595, 0.8187], ["Hf", 0.9062, 0.9652, 0.825], ["O", 0.4773, 0.1515, 0.9145], ["O", 0.8293, 0.181, 0.9636], ["Hf", 0.1847, 0.0283, 0.6542], ["Mg", 0.6419, 0.9783, 0.6515], ["O", 0.1139, 0.7422, 0.7871], ["Hf", 0.0846, 0.3432, 0.8173], ["N", 0.3102, 0.1044, 0.8532], ["O", 0.6671, 0.3341, 0.6267], ["O", 0.4637, 0.4547, 0.8544], ["O", 0.4753, 0.8814, 0.7992], ["N", 0.8445, 0.3268, 0.9063], ["Mg", 0.6187, 0.2751, 0.7171], ["O", 0.8357, 0.6644, 0.9632], ["O", 0.274, 0.5512, 0.7975], ["N", 0.6571, 0.823, 0.6291], ["O", 0.8228, 0.0012, 0.6787], ["O", 0.3316, 0.6677, 0.6289], ["O", 0.5113, 0.0285, 0.9635], ["Mg", 0.3854, 0.2676, 0.822], ["O", 0.9598, 0.1636, 0.787], ["O", 0.6811, 0.2516, 0.7791], ["O", 0.8186, 0.1642, 0.6289], ["O", 0.0716, 0.4317, 0.7392], ["O", 0.322, 0.162, 0.6264], ["O", 0.3741, 0.6886, 0.8666], ["O", 0.9689, 0.1555, 0.9142], ["Mg", 0.9872, 0.9682, 0.7098], ["O", 0.9361, 0.1484, 0.8424], ["Hf", 0.992, 0.1776, 0.6537], ["Mg", 0.1365, 0.9153, 0.8816], ["Mg", 0.0024, 0.6807, 0.6523], ["Mg", 0.7778, 0.062, 0.7178], ["O", 0.4974, 0.6631, 0.752], ["Mg", 0.609, 0.8291, 0.7786], ["Hf", 0.1702, 0.3387, 0.7107], ["O", 0.1962, 0.5277, 0.9143], ["Hf", 0.5114, 0.0508, 0.7747], ["O", 0.4941, 0.8315, 0.6797], ["Mg", 0.1641, 0.6455, 0.8796], ["N", 0.0422, 0.7096, 0.9046], ["O", 0.9856, 0.1347, 0.7316], ["O", 0.3602, 0.0853, 0.7935], ["Hf", 0.869, 0.2598, 0.7646], ["N", 0.9969, 0.3365, 0.6793], ["Hf", 0.1461, 0.1749, 0.9331], ["N", 0.1271, 0.6507, 0.683], ["N", 0.1138, 0.4321, 0.8569], ["O", 0.6775, 0.3444, 0.9646], ["Hf", 0.8249, 0.835, 0.6518], ["O", 0.4951, 0.99, 0.628], ["O", 0.0043, 0.8926, 0.8494], ["Hf", 0.1558, 0.516, 0.6563], ["Hf", 0.9626, 0.4852, 0.707], ["Hf", 0.2035, 0.9522, 0.8223], ["N", 0.9984, 0.0066, 0.6291], ["Hf", 0.9798, 0.7942, 0.7641], ["O", 0.0101, 0.511, 0.9647], ["Hf", 0.4478, 0.2803, 0.8892], ["O", 0.8299, 0.7984, 0.7348], ["O", 0.7044, 0.7902, 0.8165], ["N", 0.4929, 0.4884, 0.963], ["O", 0.9262, 0.612, 0.7359], ["N", 0.7764, 0.461, 0.6844], ["Hf", 0.0165, 0.8177, 0.9408], ["Hf", 0.984, 0.3516, 0.9375], ["Hf", 0.4867, 0.6393, 0.6564], ["O", 0.4658, 0.082, 0.7329], ["O", 0.1691, 0.8465, 0.6287], ["Mg", 0.829, 0.0084, 0.9462], ["O", 0.1459, 0.332, 0.6273], ["Mg", 0.8367, 0.5058, 0.8912], ["N", 0.0021, 0.996, 0.9611], ["O", 0.8327, 0.6697, 0.6281], ["N", 0.1521, 0.3246, 0.9619], ["Mg", 0.8261, 0.3477, 0.6491], ["O", 0.2967, 0.7662, 0.7389], ["N", 0.2827, 0.3221, 0.7439], ["O", 0.3305, 0.6624, 0.9648], ["O", 0.793, 0.2597, 0.7234], ["O", 0.8314, 0.6258, 0.7944], ["N", 0.3192, 0.515, 0.6864], ["Mg", 0.3465, 0.7277, 0.8265], ["Mg", 0.654, 0.2001, 0.9363], ["Mg", 0.4077, 0.699, 0.7156], ["N", 0.4952, 0.4997, 0.6294], ["Mg", 0.655, 0.4816, 0.6492], ["O", 0.669, 0.662, 0.6785], ["Hf", 0.2745, 0.9179, 0.7195], ["O", 0.6721, 0.846, 0.963], ["N", 0.1339, 0.9656, 0.7386], ["Hf", 0.7473, 0.6029, 0.7137], ["Mg", 0.6553, 0.4942, 0.9438], ["O", 0.6152, 0.4376, 0.7368], ["N", 0.308, 0.3346, 0.9066], ["O", 0.1377, 0.1583, 0.6813], ["O", 0.1764, 0.01, 0.9182], ["Hf", 0.6534, 0.582, 0.8307], ["Hf", 0.124, 0.1389, 0.7651], ["Mg", 0.685, 0.4376, 0.7758], ["Mg", 0.3415, 0.8469, 0.6543], ["N", 0.0408, 0.9609, 0.7947], ["Hf", 0.3018, 0.4845, 0.8777], ["N", 0.0002, 0.5113, 0.6285], ["O", 0.2291, 0.2817, 0.8017], ["Mg", 0.3459, 0.0224, 0.9435], ["O", 0.8069, 0.5389, 0.8475], ["N", 0.969, 0.4282, 0.7966], ["O", 0.6901, 0.0223, 0.7578], ["N", 0.5361, 0.4497, 0.7992], ["N", 0.1817, 0.8366, 0.9632], ["O", 0.9946, 0.8467, 0.6769], ["Hf", 0.3918, 0.476, 0.7741], ["O", 0.1692, 0.7524, 0.8407], ["Mg", 0.1691, 0.6086, 0.767], ["Mg", 0.337, 0.5019, 0.9447], ["Mg", 0.1832, 0.6699, 0.9423], ["O", 0.6385, 0.452, 0.9019], ["O", 0.314, 0.9854, 0.6786]]}, "structure_after_r2scan": {"lattice_angstrom": [[9.228, 5.328, 0.0], [-9.228, 5.328, 0.0], [0.0, 0.0, 46.305]], "sites_fractional": [["Si", 0.998, 0.5012, 0.5927], ["Si", 0.1665, 0.8345, 0.592], ["Si", 0.9984, 0.0003, 0.5916], ["Si", 0.1631, 0.3329, 0.5914], ["Si", 0.3321, 0.6655, 0.5917], ["Si", 0.3328, 0.1672, 0.5913], ["Si", 0.4971, 0.4958, 0.5931], ["Si", 0.6618, 0.8272, 0.5922], ["Si", 0.498, 0.9978, 0.5925], ["Si", 0.6635, 0.3308, 0.5915], ["Si", 0.8307, 0.6639, 0.5911], ["Si", 0.8281, 0.1645, 0.5914], ["C", 0.1666, 0.6677, 0.5789], ["C", 0.3325, 0.9994, 0.5786], ["C", 0.1652, 0.1671, 0.5783], ["C", 0.3307, 0.4987, 0.5789], ["C", 0.4975, 0.8312, 0.5784], ["C", 0.4983, 0.3316, 0.5781], ["C", 0.6646, 0.6635, 0.5782], ["C", 0.8299, 0.9982, 0.5788], ["C", 0.6635, 0.1641, 0.5784], ["C", 0.8312, 0.4988, 0.5781], ["C", 0.9988, 0.8325, 0.5787], ["C", 0.9959, 0.3319, 0.5786], ["Si", 0.1668, 0.667, 0.5377], ["Si", 0.3334, 0.9997, 0.5376], ["Si", 0.1663, 0.1669, 0.5375], ["Si", 0.333, 0.4998, 0.5377], ["Si", 0.4994, 0.8327, 0.5376], ["Si", 0.4998, 0.3333, 0.5375], ["Si", 0.6661, 0.6658, 0.5376], ["Si", 0.8326, 0.9996, 0.5377], ["Si", 0.666, 0.166, 0.5375], ["Si", 0.8329, 0.4998, 0.5375], ["Si", 0.9998, 0.8331, 0.5376], ["Si", 0.9989, 0.333, 0.5376], ["C", 0.1667, 0.5, 0.524], ["C", 0.3333, 0.8333, 0.524], ["C", 0.1667, 1.0, 0.524], ["C", 0.3333, 0.3333, 0.524], ["C", 0.5, 0.6667, 0.524], ["C", 0.5, 0.1667, 0.524], ["C", 0.6667, 0.5, 0.524], ["C", 0.8333, 0.8333, 0.524], ["C", 0.6667, 1.0, 0.524], ["C", 0.8333, 0.3333, 0.524], ["C", 0.0, 0.6667, 0.524], ["C", 0.0, 0.1667, 0.524], ["Si", 0.1667, 0.5, 0.4831], ["Si", 0.3333, 0.8333, 0.4831], ["Si", 0.1667, 1.0, 0.4831], ["Si", 0.3333, 0.3333, 0.4831], ["Si", 0.5, 0.6667, 0.4831], ["Si", 0.5, 0.1667, 0.4831], ["Si", 0.6667, 0.5, 0.4831], ["Si", 0.8333, 0.8333, 0.4831], ["Si", 0.6667, 1.0, 0.4831], ["Si", 0.8333, 0.3333, 0.4831], ["Si", 0.0, 0.6667, 0.4831], ["Si", 0.0, 0.1667, 0.4831], ["C", 0.1667, 0.6667, 0.4695], ["C", 0.3333, 0.0, 0.4695], ["C", 0.1667, 0.1667, 0.4695], ["C", 0.3333, 0.5, 0.4695], ["C", 0.5, 0.8333, 0.4695], ["C", 0.5, 0.3333, 0.4695], ["C", 0.6667, 0.6667, 0.4695], ["C", 0.8333, 0.0, 0.4695], ["C", 0.6667, 0.1667, 0.4695], ["C", 0.8333, 0.5, 0.4695], ["C", 0.0, 0.8333, 0.4695], ["C", 0.0, 0.3333, 0.4695], ["Si", 0.1667, 0.6667, 0.4287], ["Si", 0.3333, 0.0, 0.4287], ["Si", 0.1667, 0.1667, 0.4287], ["Si", 0.3333, 0.5, 0.4287], ["Si", 0.5, 0.8333, 0.4287], ["Si", 0.5, 0.3333, 0.4287], ["Si", 0.6667, 0.6667, 0.4287], ["Si", 0.8333, 0.0, 0.4287], ["Si", 0.6667, 0.1667, 0.4287], ["Si", 0.8333, 0.5, 0.4287], ["Si", 0.0, 0.8333, 0.4287], ["Si", 0.0, 0.3333, 0.4287], ["C", 1.0, 0.5, 0.4152], ["C", 0.1667, 0.8333, 0.4152], ["C", 0.0, 0.0, 0.4152], ["C", 0.1667, 0.3333, 0.4152], ["C", 0.3333, 0.6667, 0.4152], ["C", 0.3333, 0.1667, 0.4152], ["C", 0.5, 0.5, 0.4152], ["C", 0.6667, 0.8333, 0.4152], ["C", 0.5, 1.0, 0.4152], ["C", 0.6667, 0.3333, 0.4152], ["C", 0.8333, 0.6667, 0.4152], ["C", 0.8333, 0.1667, 0.4152], ["Si", 1.0, 0.5, 0.3743], ["Si", 0.1667, 0.8333, 0.3743], ["Si", 0.0, 0.0, 0.3743], ["Si", 0.1667, 0.3333, 0.3743], ["Si", 0.3333, 0.6667, 0.3743], ["Si", 0.3333, 0.1667, 0.3743], ["Si", 0.5, 0.5, 0.3743], ["Si", 0.6667, 0.8333, 0.3743], ["Si", 0.5, 1.0, 0.3743], ["Si", 0.6667, 0.3333, 0.3743], ["Si", 0.8333, 0.6667, 0.3743], ["Si", 0.8333, 0.1667, 0.3743], ["C", 0.1667, 0.6667, 0.3607], ["C", 0.3333, 0.0, 0.3607], ["C", 0.1667, 0.1667, 0.3607], ["C", 0.3333, 0.5, 0.3607], ["C", 0.5, 0.8333, 0.3607], ["C", 0.5, 0.3333, 0.3607], ["C", 0.6667, 0.6667, 0.3607], ["C", 0.8333, 0.0, 0.3607], ["C", 0.6667, 0.1667, 0.3607], ["C", 0.8333, 0.5, 0.3607], ["C", 0.0, 0.8333, 0.3607], ["C", 0.0, 0.3333, 0.3607], ["H", 0.1667, 0.6667, 0.3376], ["H", 0.3333, 0.0, 0.3376], ["H", 0.1667, 0.1667, 0.3376], ["H", 0.3333, 0.5, 0.3376], ["H", 0.5, 0.8333, 0.3376], ["H", 0.5, 0.3333, 0.3376], ["H", 0.6667, 0.6667, 0.3376], ["H", 0.8333, 0.0, 0.3376], ["H", 0.6667, 0.1667, 0.3376], ["H", 0.8333, 0.5, 0.3376], ["H", 0.0, 0.8333, 0.3376], ["H", 0.0, 0.3333, 0.3376], ["Si", 0.0028, 0.503, 0.0007], ["Si", 0.1702, 0.8325, 0.0002], ["Si", 0.0008, 0.9971, 0.9983], ["Si", 0.1665, 0.3341, 0.9986], ["Si", 0.3363, 0.6668, 0.9996], ["Si", 0.3375, 0.1714, 0.0072], ["Si", 0.4978, 0.4971, 0.9983], ["Si", 0.666, 0.8325, 0.9976], ["Si", 0.5058, 0.0042, 0.9985], ["Si", 0.6705, 0.3345, 0.9998], ["Si", 0.8323, 0.6659, 0.9995], ["Si", 0.8338, 0.1695, 0.0003], ["C", 0.1695, 0.6674, 0.014], ["C", 0.3365, 0.0018, 0.0133], ["C", 0.1664, 0.1665, 0.013], ["C", 0.3327, 0.4988, 0.0135], ["C", 0.5016, 0.8357, 0.0125], ["C", 0.5053, 0.3353, 0.0145], ["C", 0.6667, 0.6669, 0.0126], ["C", 0.8355, 0.0017, 0.0123], ["C", 0.6687, 0.1681, 0.0137], ["C", 0.8353, 0.5017, 0.0134], ["C", 0.0013, 0.8323, 0.013], ["C", 0.0007, 0.3346, 0.0134], ["Si", 0.1668, 0.6662, 0.0544], ["Si", 0.334, 0.9999, 0.0549], ["Si", 0.166, 0.1667, 0.0547], ["Si", 0.3331, 0.5001, 0.0538], ["Si", 0.5008, 0.8338, 0.0535], ["Si", 0.5016, 0.3342, 0.0551], ["Si", 0.6663, 0.667, 0.0535], ["Si", 0.8333, 0.9997, 0.0535], ["Si", 0.6672, 0.1666, 0.0542], ["Si", 0.8337, 0.5003, 0.0542], ["Si", 0.9993, 0.8325, 0.0539], ["Si", 0.0003, 0.3339, 0.0542], ["C", 0.1667, 0.5, 0.0679], ["C", 0.3333, 0.8333, 0.0679], ["C", 0.1667, 1.0, 0.0679], ["C", 0.3333, 0.3333, 0.0679], ["C", 0.5, 0.6667, 0.0679], ["C", 0.5, 0.1667, 0.0679], ["C", 0.6667, 0.5, 0.0679], ["C", 0.8333, 0.8333, 0.0679], ["C", 0.6667, 1.0, 0.0679], ["C", 0.8333, 0.3333, 0.0679], ["C", 0.0, 0.6667, 0.0679], ["C", 0.0, 0.1667, 0.0679], ["Si", 0.1667, 0.5, 0.1088], ["Si", 0.3333, 0.8333, 0.1088], ["Si", 0.1667, 1.0, 0.1088], ["Si", 0.3333, 0.3333, 0.1088], ["Si", 0.5, 0.6667, 0.1088], ["Si", 0.5, 0.1667, 0.1088], ["Si", 0.6667, 0.5, 0.1088], ["Si", 0.8333, 0.8333, 0.1088], ["Si", 0.6667, 1.0, 0.1088], ["Si", 0.8333, 0.3333, 0.1088], ["Si", 0.0, 0.6667, 0.1088], ["Si", 0.0, 0.1667, 0.1088], ["C", 0.1667, 0.6667, 0.1224], ["C", 0.3333, 0.0, 0.1224], ["C", 0.1667, 0.1667, 0.1224], ["C", 0.3333, 0.5, 0.1224], ["C", 0.5, 0.8333, 0.1224], ["C", 0.5, 0.3333, 0.1224], ["C", 0.6667, 0.6667, 0.1224], ["C", 0.8333, 0.0, 0.1224], ["C", 0.6667, 0.1667, 0.1224], ["C", 0.8333, 0.5, 0.1224], ["C", 0.0, 0.8333, 0.1224], ["C", 0.0, 0.3333, 0.1224], ["Si", 0.1667, 0.6667, 0.1631], ["Si", 0.3333, 0.0, 0.1631], ["Si", 0.1667, 0.1667, 0.1631], ["Si", 0.3333, 0.5, 0.1631], ["Si", 0.5, 0.8333, 0.1631], ["Si", 0.5, 0.3333, 0.1631], ["Si", 0.6667, 0.6667, 0.1631], ["Si", 0.8333, 0.0, 0.1631], ["Si", 0.6667, 0.1667, 0.1631], ["Si", 0.8333, 0.5, 0.1631], ["Si", 0.0, 0.8333, 0.1631], ["Si", 0.0, 0.3333, 0.1631], ["C", 1.0, 0.5, 0.1766], ["C", 0.1667, 0.8333, 0.1766], ["C", 0.0, 0.0, 0.1766], ["C", 0.1667, 0.3333, 0.1766], ["C", 0.3333, 0.6667, 0.1766], ["C", 0.3333, 0.1667, 0.1766], ["C", 0.5, 0.5, 0.1766], ["C", 0.6667, 0.8333, 0.1766], ["C", 0.5, 1.0, 0.1766], ["C", 0.6667, 0.3333, 0.1766], ["C", 0.8333, 0.6667, 0.1766], ["C", 0.8333, 0.1667, 0.1766], ["Si", 1.0, 0.5, 0.2175], ["Si", 0.1667, 0.8333, 0.2175], ["Si", 0.0, 0.0, 0.2175], ["Si", 0.1667, 0.3333, 0.2175], ["Si", 0.3333, 0.6667, 0.2175], ["Si", 0.3333, 0.1667, 0.2175], ["Si", 0.5, 0.5, 0.2175], ["Si", 0.6667, 0.8333, 0.2175], ["Si", 0.5, 1.0, 0.2175], ["Si", 0.6667, 0.3333, 0.2175], ["Si", 0.8333, 0.6667, 0.2175], ["Si", 0.8333, 0.1667, 0.2175], ["C", 0.1667, 0.6667, 0.2311], ["C", 0.3333, 0.0, 0.2311], ["C", 0.1667, 0.1667, 0.2311], ["C", 0.3333, 0.5, 0.2311], ["C", 0.5, 0.8333, 0.2311], ["C", 0.5, 0.3333, 0.2311], ["C", 0.6667, 0.6667, 0.2311], ["C", 0.8333, 0.0, 0.2311], ["C", 0.6667, 0.1667, 0.2311], ["C", 0.8333, 0.5, 0.2311], ["C", 0.0, 0.8333, 0.2311], ["C", 0.0, 0.3333, 0.2311], ["H", 0.1667, 0.6667, 0.2542], ["H", 0.3333, 0.0, 0.2542], ["H", 0.1667, 0.1667, 0.2542], ["H", 0.3333, 0.5, 0.2542], ["H", 0.5, 0.8333, 0.2542], ["H", 0.5, 0.3333, 0.2542], ["H", 0.6667, 0.6667, 0.2542], ["H", 0.8333, 0.0, 0.2542], ["H", 0.6667, 0.1667, 0.2542], ["H", 0.8333, 0.5, 0.2542], ["H", 0.0, 0.8333, 0.2542], ["H", 0.0, 0.3333, 0.2542], ["Mg", 0.9366, 0.2392, 0.8776], ["Hf", 0.9773, 0.5721, 0.8185], ["Hf", 0.9083, 0.9511, 0.8243], ["O", 0.4827, 0.1442, 0.9134], ["O", 0.8307, 0.1781, 0.9636], ["Hf", 0.1872, 0.0239, 0.654], ["Mg", 0.6435, 0.9734, 0.6511], ["O", 0.1108, 0.7159, 0.7862], ["Hf", 0.0879, 0.3231, 0.8173], ["N", 0.3076, 0.0878, 0.8531], ["O", 0.6683, 0.3315, 0.6266], ["O", 0.4715, 0.4454, 0.8547], ["O", 0.4784, 0.8598, 0.7982], ["N", 0.847, 0.3198, 0.9061], ["Mg", 0.6074, 0.2475, 0.7187], ["O", 0.8387, 0.6636, 0.9632], ["O", 0.2789, 0.5314, 0.797], ["N", 0.6574, 0.8174, 0.6292], ["O", 0.8222, 0.9955, 0.6779], ["O", 0.3327, 0.6646, 0.629], ["O", 0.5102, 0.0269, 0.9637], ["Mg", 0.3891, 0.2453, 0.821], ["O", 0.9597, 0.1408, 0.7873], ["O", 0.6779, 0.2286, 0.7773], ["O", 0.8206, 0.162, 0.6287], ["O", 0.0686, 0.4148, 0.7392], ["O", 0.3235, 0.1591, 0.6265], ["O", 0.3801, 0.6802, 0.8668], ["O", 0.9723, 0.1515, 0.914], ["Mg", 0.9869, 0.9514, 0.7104], ["O", 0.942, 0.1335, 0.8429], ["Hf", 0.994, 0.1743, 0.6531], ["Mg", 0.1414, 0.9151, 0.8815], ["Mg", 0.0015, 0.6756, 0.653], ["Mg", 0.7767, 0.0472, 0.7168], ["O", 0.5021, 0.6418, 0.7515], ["Mg", 0.6138, 0.81, 0.7776], ["Hf", 0.172, 0.3275, 0.7103], ["O", 0.1953, 0.5187, 0.914], ["Hf", 0.5082, 0.0252, 0.7732], ["O", 0.4943, 0.8271, 0.6798], ["Mg", 0.1696, 0.6387, 0.8794], ["N", 0.0518, 0.7076, 0.9051], ["O", 0.9841, 0.1178, 0.7316], ["O", 0.3629, 0.0628, 0.7938], ["Hf", 0.8694, 0.2381, 0.7642], ["N", 0.0013, 0.3327, 0.6793], ["Hf", 0.1483, 0.172, 0.9327], ["N", 0.1296, 0.6501, 0.685], ["N", 0.1181, 0.4213, 0.856], ["O", 0.6777, 0.3414, 0.9649], ["Hf", 0.826, 0.8299, 0.6519], ["O", 0.4988, 0.9888, 0.6277], ["O", 0.0024, 0.8784, 0.8497], ["Hf", 0.1578, 0.516, 0.6568], ["Hf", 0.959, 0.4722, 0.7075], ["Hf", 0.2037, 0.9333, 0.8224], ["N", 0.9983, 0.0012, 0.6292], ["Hf", 0.9789, 0.7726, 0.7641], ["O", 0.0101, 0.5056, 0.9646], ["Hf", 0.4552, 0.2783, 0.8889], ["O", 0.829, 0.7802, 0.7352], ["O", 0.7083, 0.7725, 0.8158], ["N", 0.4881, 0.4741, 0.963], ["O", 0.9096, 0.5825, 0.7377], ["N", 0.7819, 0.4597, 0.6836], ["Hf", 0.0194, 0.8154, 0.9409], ["Hf", 0.9876, 0.3486, 0.9372], ["Hf", 0.4873, 0.6332, 0.6561], ["O", 0.4584, 0.0517, 0.7319], ["O", 0.1696, 0.8423, 0.6286], ["Mg", 0.8309, 0.0056, 0.9468], ["O", 0.1468, 0.331, 0.6275], ["Mg", 0.8415, 0.5001, 0.8916], ["N", 0.0062, 0.9933, 0.9611], ["O", 0.8333, 0.6662, 0.6279], ["N", 0.1525, 0.3193, 0.9617], ["Mg", 0.827, 0.3445, 0.6487], ["O", 0.3029, 0.7496, 0.7399], ["N", 0.2805, 0.3031, 0.7432], ["O", 0.3304, 0.6587, 0.9646], ["O", 0.7905, 0.2444, 0.7225], ["O", 0.8318, 0.6048, 0.7952], ["N", 0.32, 0.5081, 0.6866], ["Mg", 0.3514, 0.7094, 0.8258], ["Mg", 0.658, 0.1983, 0.9366], ["Mg", 0.4155, 0.6881, 0.716], ["N", 0.4959, 0.4955, 0.6294], ["Mg", 0.6575, 0.479, 0.6488], ["O", 0.668, 0.6551, 0.6787], ["Hf", 0.2643, 0.8847, 0.7173], ["O", 0.6727, 0.8426, 0.963], ["N", 0.1333, 0.942, 0.7383], ["Hf", 0.7384, 0.5839, 0.7139], ["Mg", 0.6574, 0.4918, 0.9443], ["O", 0.6064, 0.4147, 0.7364], ["N", 0.3139, 0.329, 0.9066], ["O", 0.1382, 0.1528, 0.681], ["O", 0.1816, 0.0073, 0.9186], ["Hf", 0.6623, 0.5663, 0.8295], ["Hf", 0.1248, 0.1185, 0.7644], ["Mg", 0.6898, 0.4194, 0.7748], ["Mg", 0.3459, 0.8467, 0.6531], ["N", 0.0429, 0.9406, 0.7945], ["Hf", 0.3064, 0.4764, 0.8772], ["N", 0.0028, 0.51, 0.6291], ["O", 0.2324, 0.2608, 0.8009], ["Mg", 0.3495, 0.0029, 0.9403], ["O", 0.8123, 0.5213, 0.8479], ["N", 0.9678, 0.4028, 0.7966], ["O", 0.6914, 0.0019, 0.7568], ["N", 0.5399, 0.4296, 0.7991], ["N", 0.1836, 0.8334, 0.9634], ["O", 0.9958, 0.8407, 0.6765], ["Hf", 0.3957, 0.4545, 0.7735], ["O", 0.1719, 0.7333, 0.8399], ["Mg", 0.1753, 0.5892, 0.767], ["Mg", 0.3381, 0.4984, 0.9447], ["Mg", 0.181, 0.663, 0.9423], ["O", 0.644, 0.4483, 0.9026], ["O", 0.3157, 0.9809, 0.6784]]}, "definitions": "The barrier for holes is the channel's valence edge less the insulator's, and that for electrons is the insulator's conduction edge less the channel's. By our own rule, the glass's valence edge passes over one filled level for every 20 anions, which in oxides usually puts it 0.2 to 0.7 eV under the highest, and with nitrogen can put it further. Its conduction edge passes over up to as many empty levels that are spread over fewer than ten atoms.", "run_times": ["r²SCAN and HSE06 on the channel's crystal (8 atoms): 8 s on 16 vCPUs (Intel Xeon).", "melt, quench and vibrations of the glass with PET-MAD, 6 runs (115 atoms): 2,309 to 3,335 s each on 4 vCPUs (AMD EPYC).", "r²SCAN relaxation of the glass in the DFT code, 6 runs (115 atoms): 183 to 632 s each on 16 vCPUs (AMD EPYC, Intel Xeon).", "levels of the glass in the DFT code, once with HSE06 and twice with dielectric-dependent PBE0, 6 runs (115 atoms): 439 to 1,338 s each on 16 vCPUs (AMD EPYC, Intel Xeon).", "melt and quench of the insulator on the channel with PET-MAD, 10 runs (289 atoms): 1,549 to 2,110 s each on 16 vCPUs (AMD EPYC).", "r²SCAN relaxation of the stack in the DFT code, 10 runs (385 atoms): 324 to 652 s each on 16 vCPUs (Intel Xeon)."]}